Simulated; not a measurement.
{"formula": "LiTlThS3", "space_group": "Cmcm", "property": "orbital make-up of the electronic states", "method": {"name": "r²SCAN+rVV10, with Löwdin's projections of the states", "program": "our DFT code", "known_error": "In our tests on 61 crystals, our DFT code and VASP agreed within 0.05 eV on a centre and 1 point on a share nine times in ten, but another choice of orbitals often changes a share by 10 to 60% of itself, and typically moves a centre by 0.1 eV, or by 0.3 for an early metal's d and 0.7 for a metal's p."}, "notes": ["Our DFT code projects the states on free atoms' orbitals, made orthogonal by Löwdin's method, and our own script averages over energy, so counts and shares are approximate.", "A shell's centre is the mean energy of the middle 80% of its filled states, over all its element's atoms, and its marks are the means around their 10% and 90% points. Its count includes its share of the bonds, so a formally empty shell has one too.", "Energies are from the valence-band top, and states are counted down to −12 eV, or −17 for Tl 6s, Tl 6p, Th 6d and S 3p. A shell may have gaps between its marks, so its centre is a mean and needn't be a level. Weight in a distant band can pull a mark far out, and the centre too.", "The shares of the highest filled and the lowest empty state are means over any states that are degenerate with them. Those within 0.3 eV can differ, since a flatter band nearby can outweigh that state.", "In reality the 5f states of Th are much changed by spin–orbit coupling and by correlation, which are left out, so their figures are only a rough guide.", "The rest of the states lies in shells that aren't named, such as most elements' outer s, or in no orbital, as between the atoms. Most metals' empty p shells aren't projected on, so their neighbours' counts and shares take in part of that weight.", "The d shell of Th is wide enough to take in part of the neighbours' states, so its weight in the filled states can be too high.", "The f shell of Th is empty in the free atom, so its count is mixed in from other states, and its weight in the filled states depends much on the projection.", "r²SCAN puts the empty f levels of Th too low, so their share of the lowest empty states can be too high.", "These states are calculated without spin–orbit coupling, which would split Th 5f, Th 6d and Tl 6p.", "The remaining notes are on the crystal's structure and ground state.", "The gap in r²SCAN+rVV10 is typically 20 to 30% too narrow, by our tests."], "structure": {"cell": {"a": 4.18, "b": 13.298, "c": 10.841}, "sites": [["Li", "4c", 0, 0.4547, 0.25], ["Tl", "4c", 0, 0.7369, 0.25], ["Th", "4a", 0, 0, 0], ["S", "4c", 0, 0.0542, 0.25], ["S", "8f", 0, 0.3699, 0.0552]], "relaxed_in": "r²SCAN+rVV10", "starting_structure": "a calculated one from the Open Quantum Materials Database"}, "values": {"filled_shells": {"Tl 6s": {"electrons_per_atom": 1.9, "centre_eV": -3.8, "lower_mark_eV": -5.0, "upper_mark_eV": -0.7}, "Tl 6p": {"electrons_per_atom": 0.8, "centre_eV": null, "lower_mark_eV": null, "upper_mark_eV": -1.2}, "Th 6d": {"electrons_per_atom": 2.3, "centre_eV": null, "lower_mark_eV": null, "upper_mark_eV": -1.2}, "Th 5f": {"electrons_per_atom": 0.7, "centre_eV": -1.21, "lower_mark_eV": -4.7, "upper_mark_eV": -0.5}, "S 3p": {"electrons_per_atom": 4.7, "centre_eV": -1.67, "lower_mark_eV": -3.1, "upper_mark_eV": -0.6}}, "shares_within_0.3_eV_of_the_valence_band_top_percent": {"S 3p": 73, "Tl 6s": 15, "Th 5f": 8, "Th 6d": 1, "Tl 6p": 1, "the rest": 3}, "shares_within_0.3_eV_of_the_conduction_band_bottom_percent": {"Th 6d": 43, "Th 5f": 21, "Tl 6p": 20, "S 3p": 5, "the rest": 10}, "shares_of_the_highest_filled_state_percent": {"S 3p": 68, "Tl 6s": 20, "Th 5f": 9, "the rest": 2}, "shares_of_the_lowest_empty_state_percent": {"Th 6d": 56, "Tl 6p": 14, "S 3p": 10, "the rest": 20}}, "ground_state": {"method": "r²SCAN+rVV10", "program": "our DFT code", "energy_above_hull_meV_per_atom": 45, "magnetic_order": "none"}, "notes_on_the_results": {"notes": ["Part of Tl 6p lies far down, among the s bands, which pull its lower mark down to −11.3 eV, and can pull its centre too, which comes out at −3.44 eV, so neither is given as a value.", "Part of Th 6d lies far down, among the s bands, which pull its lower mark down to −11.5 eV, and can pull its centre too, which comes out at −3.51 eV, so neither is given as a value."]}, "run_times": {"this_property": ["Our DFT code, r²SCAN+rVV10 single point with density of states (12 atoms, 147 k-points, 980-point k-mesh for the density of states): 30 s on 16 vCPUs (Intel Xeon)."]}}